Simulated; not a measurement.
{"formula": "BiMoO4F", "space_group": "C2/m", "property": "electronic permittivity and Born charges", "method": {"name": "HSE06 perturbation theory, with the ions held, on the structure from r²SCAN", "program": "dft", "known_error": "In our tests of HSE06 on 19 crystals without moments, the electronic permittivity was typically 2% from the measured one, and at worst 35% too low."}, "notes": ["The indices and the reflectance, at normal incidence, hold well below the gap and above the vibrations, and the polarisability is by Clausius and Mossotti's relation. A single permittivity is a mean over directions, and the single index and the reflectance follow from the mean electronic permittivity. The principal indices are listed lowest first, and the birefringence is their spread.", "Tensors have x along a and y in the plane of a and b, and a Born tensor is that of the atom at its site's listed position, with a row for each direction of the field. An element's sites are numbered in the structure's order.", "The structure's stability wasn't tested in HSE06.", "The values leave out spin–orbit coupling.", "The remaining notes are on the crystal's structure and ground state.", "With spin–orbit coupling a gap in r²SCAN is usually too narrow, so it needn't be nearer the real one than the gap without."], "structure": {"cell": {"a": 9.781, "b": 7.446, "c": 7.134, "beta": 107.71}, "sites": [["Bi", "4i", 0.2009, 0, 0.1305], ["Mo", "4i", 0.3493, 0, 0.7112], ["O", "4i", 0.2487, 0, 0.4589], ["O", "4i", 0.4684, 0, 0.2613], ["O", "8j", 0.1935, 0.3111, 0.1646], ["F", "4i", 0.011, 0, 0.8264]], "relaxed_in": "r²SCAN", "starting_structure": "a calculated one from the Alexandria database"}, "values": {"electronic_permittivity": 3.55, "refractive_index": 1.89, "principal_refractive_indices": [1.843, 1.889, 1.922], "birefringence": 0.079, "reflectance_below_the_gap": 0.094, "electronic_polarisability_Å3_per_formula_unit": 13.6, "electronic_permittivity_tensor": [[3.41, 0, 0.04], [0, 3.69, 0], [0.04, 0, 3.56]], "born_charges_e": [{"site": "Bi", "mean": 5.4, "tensor": [[5.19, 0, 0.77], [0, 5.78, 0], [0.54, 0, 5.25]]}, {"site": "Mo", "mean": 4.51, "tensor": [[4.37, 0, -0.34], [0, 4.39, 0], [0.17, 0, 4.77]]}, {"site": "O1", "mean": -2.08, "tensor": [[-0.68, 0, -0.45], [0, -0.63, 0], [-0.52, 0, -4.93]]}, {"site": "O2", "mean": -1.76, "tensor": [[-4.1, 0, -0.77], [0, -0.4, 0], [-0.61, 0, -0.77]]}, {"site": "O3", "mean": -2.27, "tensor": [[-1.12, 1.09, 0.68], [1.01, -4.26, -1.22], [0.68, -0.94, -1.43]]}, {"site": "F", "mean": -1.54, "tensor": [[-2.54, 0, -0.56], [0, -0.62, 0], [-0.95, 0, -1.46]]}]}, "ground_state": {"method": "r²SCAN", "program": "dft", "energy_above_hull_meV_per_atom": 14, "magnetic_order": "none"}, "notes_on_the_results": {"notes": ["The remaining notes are on the crystal's structure and ground state.", "The crystal lies 14 meV per atom above another structure of this formula, one built by analogy with a form of YMoO₄F, in space group P2_1/c.", "Without spin–orbit coupling, a wide gap in r²SCAN of an oxide of Bi is typically within about 10% of the measured edge of absorption."]}, "run_times": {"this_property": ["HSE06 single point (14 atoms, 12 k-points): 7 s on 16 vCPUs (AMD EPYC).", "HSE06 DFPT permittivity and Born charges with their ground state (14 atoms, 12 k-points, further k-points of its own for the field's response): 29 s on 16 vCPUs (AMD EPYC).", "Together these used 9.6 vCPU-minutes."]}}